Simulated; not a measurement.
{"formula": "HfV2", "space_group": "Fd-3m", "property": "sound speeds, the Debye temperature, and rough estimates of the thermal conductivity", "method": {"name": "Christoffel's equation for sound, starting from the crystal as relaxed in rVV10", "program": "VASP 6.6.1", "in_general": "The elastic constants, from strained cells in the ground state's own method, give the speeds and the Debye temperature. Cahill's model gives the conductivity of a glass, and Slack's formula a rough one for the crystal, with no scattering calculated and the anharmonicity guessed from Poisson's ratio. In our test on 51 measured crystals, with r²SCAN's elastic constants, Slack's was typically off by a factor of 2.6, either way. The ground state's own program gives the stresses. Our own scripts fit the elastic constants to them, and apply the published formulas."}, "caution": "Some of these results are doubtful; see the notes after them.", "values": {"longitudinal_sound_speed_of_a_polycrystal_in_km/s": null, "shear_sound_speed_of_a_polycrystal_in_km/s": null, "Debye_mean_of_the_sound_speeds_in_km/s": null, "highest_sound_speed_in_any_direction_in_km/s": null, "lowest_sound_speed_in_any_direction_in_km/s": null, "acoustic_impedance_of_a_polycrystal_in_MRayl": null, "Debye_temperature_from_the_elastic_constants_in_K": null, "least_lattice_thermal_conductivity_at_300_K_by_Cahill's_model_in_W/(m_K)": null, "lattice_thermal_conductivity_at_300_K_by_Slack's_formula_in_W/(m_K)": null}, "structure": {"origin_choice": 2, "cell": {"a": 7.344}, "sites": [["Hf", "8a", 0.125, 0.125, 0.125], ["V", "16d", 0.5, 0.5, 0.5]], "relaxed_in": "rVV10", "starting_structure": "a measured one from the Crystallography Open Database"}, "notes_on_the_results": {"notes": ["Sound, from the elastic constants by VASP's rVV10: there are no speeds to give.", "Elastic constants in GPa (atoms relaxed under strains of about 2%): C₁₁ = 145, C₁₂ = 148, C₄₄ = 0.8.", "The crystal is mechanically unstable, and has no moduli: a strain in the proportions ε₁ = ε₂ = −0.5, ε₃ = 1 lowers its energy. That strain's stiffness is so near zero that a small error could reverse this."]}, "run_times": {"this_calculation": ["The learned potential PET-OMat, finite-difference Hessian to precondition DFT's relaxation, 2 runs (6 atoms): 8 to 11 s each on 4 vCPUs (Intel Xeon).", "VASP, rVV10 relaxation in a fixed cell for the elastic constants, 2 runs (6 atoms, 13×13×13 k-mesh, 2 steps): 8.6 to 16 min each on 16 vCPUs.", "Together these used 6.5 vCPU-hours."]}}